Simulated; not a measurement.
{"step": "HBr* → Br* + H*", "face": "tetragonal MoSi₂(110)", "about": "Part of a network of reactions for the thermal atomic layer deposition of MoSi2 on itself. The slab was cut from the crystal at rev-vdW-DF2's lattice (a = 3.215, c = 7.867 Å), and is 6.8 Å thick, with its lowest 50% of atoms held and Mo and Si outermost. In rev-vdW-DF2 its surface energy is 8% above that of the lowest face that was tried, (112), at chemical potentials midway between those of the film's equilibria with its two neighbouring solids. In rev-vdW-DF2's tests of this slab with Cl, CO and an adatom, a finer k-mesh than the energies' moved an energy of adsorption by up to 0.005 eV (0.2%), a wider cell (where the site was the same) by 0.007 eV (0.3%), and more held layers by 0.04 eV (2.1%), where the percentages are of those energies' mean size. The film is taken to be this form of the crystal, though it may grow in another, or be amorphous.", "method": "Plane-wave PAW DFT in our DFT code. rev-vdW-DF2 made the structures and vibrations, from starts that learned potentials proposed, and r²SCAN+rVV10, optB88-vdW and RPBE are single points on those structures. optB88-vdW is close kin to rev-vdW-DF2, so their agreement shows little, and RPBE has no dispersion, so it binds large fragments too weakly. A star marks what is adsorbed. Each fragment is alone in its cell on a clean face, where a film that grows is crowded and rough. Energies are electronic, with no zero-point energy unless they say so. The slab is Mo28Si56, with its lowest 42 atoms held, in a cell of 1.25 nm² by 22.5 Å, with a dipole correction. Its k-mesh is 2×2 shifted for structures and 3×3 for energies, which are extrapolated from a Gaussian smearing of 0.2 eV. Each energy had a search for lower electronic states. rev-vdW-DF2's also tested for a magnet, and the other methods have spin only where it found one. Wavenumbers are with the slab held still, so by the reduced mass the stretch of a bond to one of its atoms is too low, by up to about half where that atom is much the lighter. Reactants and products are each at their lowest found, and apart, from runs that aren't among those timed here. Free molecules and solids were relaxed in rev-vdW-DF2 too, in cells and meshes of their own, and each method has one cutoff for them and the slab. Atoms count as bonded within 1.22 times the sum of their covalent radii plus 0.1 Å, and hollows of different stacking aren't told apart.", "search": "The learned potential PET-MAD began 18 scans and 40 guesses with the bonds half made, and refined the lowest, which it also tried at 24 other places. Another learned potential climbed from 32 copies of the lowest tops. DFT tried 3 of the lowest paths, and a lower one may exist. Moves between sites and conformers are taken to be faster than the step. One calculator jumped between all these structures, which is the likely cause of any warning on its trajectory's energy.", "known_errors": ["Against 15 barriers of small molecules on Ru, Rh, Ir and NiAl, derived from measurements (three are those of functionals that match molecular beams, one of them RPBE), the mean absolute error was 0.41 eV (46% of the mean size) in rev-vdW-DF2, 0.50 (55%) in r²SCAN+rVV10, 0.35 (39%) in optB88-vdW and 0.16 (18%) in RPBE. On average rev-vdW-DF2 put the 7 from the gas 0.56 eV (77%) too low, the 5 splittings on the surface 0.29 eV (31%) too low and the 3 recombinations 0.28 eV (22%) too high. In rev-vdW-DF2, 29 differences between them of over 0.2 eV (0.87 on average) were 58% off, and 86% had the right sign. So rev-vdW-DF2 missed our pass mark (0.2 eV and 25%, with differences under 50% off and 85% right in sign). RPBE met it. Trends between faces are barely tested. No measured case had a halogen, a precursor or a large ligand, or was on Mo or a silicide.", "A random 162 steps were searched again on PET-MAD alone, about three times as hard and from another seed. In rev-vdW-DF2 its top was over 0.1 eV lower (about 14% of a typical barrier) in 24, and that much higher in 11. Only 10 of the lower ones were converged saddles that lead to the products, and those were at most 0.5 eV lower.", "As a test of the program alone, VASP made r²SCAN+rVV10 single points on the same structures for 1099 steps of smaller fragments without spin. Its barriers differed from our DFT code's by a mean 0.004 eV (0.6% of their mean size), and by at most 0.03."], "outcome": "The top is a saddle that was converged on DFT's forces, with a negative curvature along its mode. DFT relaxations from its two sides gave the structures before and after it. Those could stop at 0.05 eV/Å, so either may be a shelf and no true minimum. The saddle's mode hardly changes the reacting Br–H distance, so it's mainly another motion, such as a turn, a slide or an approach to the slab.", "top_above_the_reactants_eV": {"rev-vdW-DF2": 0.06, "r²SCAN+rVV10": 0.06, "optB88-vdW": 0.07, "RPBE": 0.05, "range": "0.02 eV, of values near zero (0.01 eV without RPBE)"}, "top_above_the_free_molecule_eV": {"rev-vdW-DF2": -0.55, "r²SCAN+rVV10": -0.57, "optB88-vdW": -0.54, "RPBE": -0.05, "range": "0.52 eV, 122% of their mean size (0.03 eV without RPBE)", "signs": "agree"}, "reaction_energy_eV": {"rev-vdW-DF2": -1.25, "r²SCAN+rVV10": -1.27, "optB88-vdW": -1.3, "RPBE": -1.19, "range": "0.11 eV, 9% of their mean size (0.05 eV without RPBE)", "signs": "agree"}, "rates": {"about": "By transition-state theory, at kT/h over the highest in free energy of the top and the two sides, with no tunnelling, diffusion or count of equivalent paths. Where two fragments meet, a constant is per site, and is to be multiplied by both coverages. The adsorbate's atoms vibrate harmonically on a rigid slab, with imaginary modes and those under 50 cm⁻¹ raised to that, which understates the entropy of what is loosely bound.", "°C": [200, 300, 400], "forward": {"rev-vdW-DF2_zero_point_change_to_the_top_eV": -0.04, "rev-vdW-DF2_prefactor_over_the_top_at_300_°C_per_s": "7.2e+12", "log10_rate_constant_per_s": {"rev-vdW-DF2": [12.6, 12.7, 12.7], "r²SCAN+rVV10": [12.6, 12.7, 12.7], "optB88-vdW": [12.5, 12.6, 12.7], "RPBE": [12.7, 12.8, 12.8], "range": [0.2, 0.2, 0.1], "range_without_RPBE": [0.1, 0.1, 0.0]}}, "backward": {"rev-vdW-DF2_zero_point_change_to_the_top_eV": -0.01, "rev-vdW-DF2_prefactor_over_the_top_at_300_°C_per_s": "1.2e+13", "log10_rate_constant_per_s": {"rev-vdW-DF2": [-0.8, 1.6, 3.4], "r²SCAN+rVV10": [-1.0, 1.5, 3.2], "optB88-vdW": [-1.5, 1.1, 2.9], "RPBE": [-0.1, 2.2, 3.9], "range": [1.4, 1.1, 1.0], "range_without_RPBE": [0.7, 0.5, 0.5]}}, "from_the_gas": {"about": "Of an ideal gas that is trapped at every collision, and then either leaves or takes this step, on 15 sites a nm².", "collisions_per_site_and_s_at_10_Pa": [9000.0, 8200.0, 7500.0], "log10_chance_per_collision": {"rev-vdW-DF2": [0.0, 0.0, 0.0], "r²SCAN+rVV10": [0.0, 0.0, 0.0], "optB88-vdW": [0.0, 0.0, 0.0], "RPBE": [-1.3, -1.3, -1.2], "range": [1.3, 1.3, 1.2], "range_without_RPBE": [0.0, 0.0, 0.0]}}}, "in_rev-vdW-DF2": {"apart": {"HBr*": "Br to 1 Mo", "Br*": "Br to 1 Mo", "H*": "H to 1 Mo"}, "along_the_path": {"before": {"eV_against_the_top_on_the_structures_mesh": -0.06, "parting_Br1–H2_Å": 1.46, "bonded": "Br to 1 Mo"}, "top": {"eV_against_the_top_on_the_structures_mesh": 0.0, "parting_Br1–H2_Å": 1.49, "bonded": "Br to 1 Mo"}, "after": {"eV_against_the_top_on_the_structures_mesh": -0.9, "parting_Br1–H2_Å": 2.98, "bonded": "Br to 1 Mo and 1 Si; H to 1 Mo and 1 Si"}}, "at_the_top": {"bonds_to_the_slab_Å": {"Br1–Mo(s)": [2.85]}, "own_bonds_Å": {"Br1–H2": 1.49}, "bader_charge_e": -0.04, "bader_charges_e": {"Br1": -0.18, "H2": 0.14}, "work_function_eV": {"clean": 4.45, "with_it": 4.32}, "d_band_centre_of_the_bonded_atoms_when_clean_eV": -0.11, "largest_move_of_a_slab_atom_Å": 0.04, "wavenumbers_cm-1": "389i 40 43 93 221 1958", "structure_Å": "Br1 0.00 0.00 2.77; H2 -0.27 -1.35 2.21; Mo(s) 0.04 0.16 -0.08"}}, "notes": ["No barrier was sought between the gas and its adsorbed state."], "run_times": ["a search for a fragment's poses with the learned potential PET-MAD (86 atoms): 183 s on 16 vCPUs (Intel Xeon).", "a search for a step's saddles with the learned potential PET-MAD (86 atoms): 1,011 s on 16 vCPUs (AMD EPYC).", "rev-vdW-DF2 search for a saddle and its ends in our DFT code, with the learned potential PET-MAD choosing the steps, 2 runs (86 atoms): 281 to 599 s each on 16 vCPUs (AMD EPYC).", "rev-vdW-DF2 relaxation of a slab in our DFT code (84 atoms): 23 s on 16 vCPUs (AMD EPYC).", "rev-vdW-DF2 single point on a slab in our DFT code, with a search for lower electronic states, 3 runs (84 to 86 atoms): 35 to 324 s each on 16 vCPUs (AMD EPYC, Intel Xeon).", "r²SCAN+rVV10 single point on a slab in our DFT code, with a search for lower electronic states, 2 runs (84 to 86 atoms): 119 to 251 s each on 16 vCPUs (Intel Xeon).", "optB88-vdW single point on a slab in our DFT code, with a search for lower electronic states, 2 runs (84 to 86 atoms): 35 to 63 s each on 16 vCPUs (AMD EPYC, Intel Xeon).", "RPBE single point on a slab in our DFT code, with a search for lower electronic states, 2 runs (84 to 86 atoms): 40 to 101 s each on 16 vCPUs (Intel Xeon).", "searches for saddles and their ends with a learned potential, and not DFT (86 atoms): 18 s on one shared H100.", "rev-vdW-DF2 force constants of an adsorbate by finite differences in our DFT code (86 atoms): 146 s on 16 vCPUs (AMD EPYC)."]}